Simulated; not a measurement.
{"formula": "C8H10I2", "space_group": "C2/c", "property": "effective masses", "method": {"name": "r²SCAN+rVV10 without spin–orbit coupling or phonons, as the bare bands' conductivity masses, averaged over each edge's carriers at 300 K", "program": "The DFT code and BoltzTraP2 26.3.1"}, "notes": ["A carrier's mass is the harmonic mean over directions.", "The distance to the next band is the least at one k-point, among the states within 0.1 eV of the edge.", "Spin–orbit coupling on its heavy atoms can change the masses markedly.", "Coordinates of k are in the reciprocal axes of the conventional cell.", "The remaining notes are on the crystal's structure and ground state.", "In a crystal of molecules, the gap in r²SCAN+rVV10 was typically 35 to 45% narrower than by G₀W₀ in our tests."], "caution": "Some of these results are doubtful; see the notes after them.", "structure": {"cell": {"a": 12.774, "b": 8.838, "c": 10.704, "beta": 126.41}, "sites": [["C", "8f", 0.0168, 0.1605, 0.195], ["C", "8f", 0.0196, 0.4422, 0.1954], ["C", "8f", 0.0299, 0.3, 0.4063], ["C", "8f", 0.0926, 0.0614, 0.1897], ["H", "8f", 0.0024, 0.2965, 0.0196], ["H", "8f", 0.019, 0.4575, 0.8786], ["H", "8f", 0.1169, 0.0721, 0.1088], ["H", "8f", 0.1259, 0.4471, 0.2629], ["H", "8f", 0.1368, 0.3012, 0.4826], ["I", "8f", 0.1835, 0.1262, 0.8352]], "relaxed_in": "r²SCAN+rVV10", "starting_structure": "a measured one from the Crystallography Open Database"}, "values": {"electron_mass_mₑ": 2.1, "electron_masses_by_direction_mₑ": {"along b": 1.3, "at 9° from c": 2.5, "at 9° from the normal to the bc plane": 3.9}, "electron_density_of_states_mass_mₑ": 2.1, "effective_density_of_conduction_states_at_300_K_per_cm3": 7.6e+19, "conduction_bottom_at": "zone-boundary point k = (1, 0, 0)", "distance_to_the_next_conduction_band_eV": 0.19, "hole_mass_mₑ": 4.0, "hole_masses_by_direction_mₑ": {"at 11° from [101]": 2.9, "along b": 3.0, "at 2° from [10−1]": 14}, "hole_density_of_states_mass_mₑ": 6.3, "effective_density_of_valence_states_at_300_K_per_cm3": 4e+20, "valence_top_at": "zone-boundary point k = (0.5, 0.5, −0.5)", "distance_to_the_next_valence_band_eV": 0.01}, "ground_state": {"method": "r²SCAN+rVV10", "program": "dft", "energy_above_hull_meV_per_atom": 180, "magnetic_order": "none"}, "notes_on_the_results": {"notes": ["The remaining notes are on the crystal's structure and ground state.", "Its volume ends 8% smaller than in the measured structure from which it began. The calculation leaves out thermal and zero-point expansion."], "on_the_method": {"known_error": "We have no test on crystals of molecules or on bands as narrow as its holes', whose masses depend strongly on the functional, and whose real carriers often hop as small polarons."}}, "run_times": {"this_property": ["r²SCAN+rVV10 single point with band energies, 5 runs (40 atoms, 3×3×3 k-mesh): from 8 s (bands at 37 k-points) to 28 s (bands at 320 k-points) on 16 vCPUs (AMD EPYC), summing to 1.7 min.", "BoltzTraP2, band interpolation and Boltzmann transport (40 atoms, 7 bands, 534 irreducible k-points): 4 s on 4 vCPUs (AMD EPYC).", "Together these used 27 vCPU-minutes."]}}